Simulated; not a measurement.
{"formula": "LaSb", "space_group": "Fm-3m", "property": "relaxed structure and ground state", "method": {"name": "PBE0", "program": "dft", "in_general": "The crystal is relaxed with density functional theory in a plane-wave PAW code, using PBE0, a hybrid functional with a quarter of exact exchange, with spin. DFT starts from a learned potential's guess (PET-MAD or PET-OMat) where that lies near the starting structure, and from the starting structure too where the guess goes far. A few collinear magnetic orders are tried wherever a moment survives, and the relaxation keeps the starting symmetry unless such an order lowers it. All this is at 0 K, for perfectly ordered crystals, without zero-point energy, spin–orbit coupling, a Hubbard U or long-range dispersion forces. Here r²SCAN relaxes each crystal first and searches its magnetic orders. PBE0 then relaxes it again on a coarser k-mesh, and its energy is corrected to the usual mesh by the change that r²SCAN shows between the two. In HSE06, where we tested it, that leaves an error of about 2 meV per atom in an insulator, and up to 20 in a metal. Where both functionals give a crystal no moments and a gap of over 0.15 eV, and r²SCAN shows that the coarser mesh displaces its structure, that is corrected in the same way."}, "notes": ["PBE0 began from r²SCAN's result, and ran on a coarser k-mesh. Its energy is corrected to the usual mesh by the change that r²SCAN shows between the two, which in a metal leaves it uncertain by 5 to 20 meV per atom."], "caution": "Some of these results are doubtful; see the notes after them.", "values": {"volume_Å3_per_atom": 34.92, "density_g_per_cm3": 6.2, "formation_energy_eV_per_atom": -1.561, "magnetic_order": "none"}, "structure": {"cell": {"a": 6.537}, "sites": [["La", "4a", 0, 0, 0], ["Sb", "4b", 0.5, 0.5, 0.5]], "relaxed_in": "PBE0", "starting_structure": "a measured one from the Crystallography Open Database", "before_relaxation": {"space_group": "Fm-3m", "cell": {"a": 6.49}, "sites": [["La", "4a", 0, 0, 0], ["Sb", "4b", 0.5, 0.5, 0.5]]}}, "measured": ["Measured at an unlisted temperature: a = 6.490 Å (Abdusalyamova et al., Journal of the Less-Common Metals 166, 221, 1990; COD 1537613). The relaxed volume is 2.2% larger."], "notes_on_the_results": {"notes": ["Relaxed LaSb: space group Fm-3m, 2 atoms in the primitive cell, 34.92 Å³ per atom, 6.20 g/cm³", "Neighbours: La has 6 Sb at 3.27 Å [octahedron]. Sb has 6 La at 3.27 Å [octahedron].", "Formation energy: −1.561 eV per atom, from double hcp La (space group P6_3/mmc) and rhombohedral Sb (space group R-3m).", "Magnetism: no moments. No lower state with moments came from a search in r²SCAN.", "r²SCAN had relaxed the crystal to 35.34 Å³ per atom.", "Band gap (PBE0): not settled. The run ends with no gap, but an unscreened hybrid keeps a slight overlap of bands that its start had, so a gap of a few tenths of an eV isn't ruled out."]}, "run_times": {"this_calculation": ["r²SCAN single point, 6 runs (2 atoms): from 1 s (9×9×9 k-mesh) to 9 s (9×9×9 k-mesh, spin-polarised, light settings) on 4 vCPUs, summing to 21 s.", "r²SCAN relaxation, 2 runs (2 atoms): 6 s (11×11×11 k-mesh, 4 steps) and 12 s (14×14×14 k-mesh, 2 steps) on 4 vCPUs.", "PBE0 relaxation (2 atoms, 9×9×9 k-mesh, 4 steps): 71 s on 16 vCPUs (AMD EPYC).", "Together these used 22 vCPU-minutes."]}}